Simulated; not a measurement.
{"series": "On GaN(0001), with three Cl for every four top Ga atoms, one Ga atom takes one CH₃ after another", "what_changes": "their number", "about": "These values are gathered from the members' own records, and the series may have further members that aren't given here. A pair of members is compared in the methods that have both. The methods disagree on it if two put it in opposite orders, each by more than any stated margin, and it's otherwise too close to tell if one is within that margin. Signs are counted likewise. A percentage is null where the mean size is within the margin. Agreement between methods doesn't show that they're right.", "quantities": [{"quantity": "the energy to take up the last ligand from its acid, in eV", "methods_and_checks": ["A model of a step in thermal atomic layer etching. Materials and reagents are varied systematically, so this pair needn't be a known or workable etch. Each value is the energy of its equation's right side less the left, so a large positive one is a very unfavourable step. What isn't in square brackets is a gas. Each gas is the one written molecule, though some would condense or form dimers, as those of Al and Ga do strongly. Plane-wave PAW DFT, with no zero-point terms. Learned potentials proposed the structures, r²SCAN+rVV10 converged them, and any other method is a single point on those. RPBE has no dispersion term, so can put a state that dispersion binds, as it does a large adsorbed molecule, far too high. This sort missed our check against the temperatures at which chlorosilanes and TiCl₄ begin to etch fluoride powders, which tests only an order. Over 17 cases, the energy of an atom's whole removal from one flat face in r²SCAN+rVV10 put 28 of 38 like pairs (74%) in the measured order, where the mark was 75% and chance gives 50%. Those cases rest on seven slabs, and no other ligand or sort of surface was tested. With two or more ligands on the atom, one search alone can miss a far lower form. "], "members": [{"member": "1", "note": "[surface] + CH₄ → [Ga with 1 CH₃] + HCl. With 1 CH₃, 2 of the surface's own Cl have gone to new sites, and that state's energy includes this, on which the methods can differ much. Its own record lists a doubt.", "r²SCAN+rVV10": 1.36, "HSE06-D3(BJ)": 1.32, "rev-vdW-DF2": 1.27, "RPBE": 1.26, "ωB97M-V": 1.27}, {"member": "2", "note": "[Ga with 1 CH₃] + CH₄ → [Ga with 2 CH₃] + HCl. With 1 CH₃, 2 of the surface's own Cl have gone to new sites, and that state's energy includes this, on which the methods can differ much. With 2 CH₃, the Ga atom has moved 3.5 Å from its site, and is already partly removed, with no bond left to the N of the crystal. By a learned potential, the surface with 2 CH₃ on its Ga atom and 2 Cl fewer is metastable by about 3.0 eV. Its own record lists a doubt.", "r²SCAN+rVV10": 4.22, "HSE06-D3(BJ)": 4.28, "rev-vdW-DF2": 3.93, "RPBE": 3.13, "ωB97M-V": 4.32}], "agreement": {"margin": 0.03, "all methods but RPBE": {"on_each_member's_sign": {"agree": 2, "disagree": 0}, "on_each_pair's_order": {"agree": 1, "disagree": 0}}, "all methods": {"on_each_member's_sign": {"agree": 2, "disagree": 0}, "on_each_pair's_order": {"agree": 1, "disagree": 0}}, "HSE06-D3(BJ) against r²SCAN+rVV10": {"on_each_member's_sign": {"agree": 2, "disagree": 0}, "on_each_pair's_order": {"agree": 1, "disagree": 0}, "mean_difference": 0.01, "mean_absolute_difference_as_percent_of_the_mean_size": 1.8, "mean_absolute_difference_in_changes_between_members_as_percent_of_their_mean_size": 3.5}, "rev-vdW-DF2 against r²SCAN+rVV10": {"on_each_member's_sign": {"agree": 2, "disagree": 0}, "on_each_pair's_order": {"agree": 1, "disagree": 0}, "mean_difference": -0.19, "mean_absolute_difference_as_percent_of_the_mean_size": 6.8, "mean_absolute_difference_in_changes_between_members_as_percent_of_their_mean_size": 7.0}, "ωB97M-V against r²SCAN+rVV10": {"on_each_member's_sign": {"agree": 2, "disagree": 0}, "on_each_pair's_order": {"agree": 1, "disagree": 0}, "mean_difference": 0.005, "mean_absolute_difference_as_percent_of_the_mean_size": 3.4, "mean_absolute_difference_in_changes_between_members_as_percent_of_their_mean_size": 6.6}, "RPBE against r²SCAN+rVV10": {"on_each_member's_sign": {"agree": 2, "disagree": 0}, "on_each_pair's_order": {"agree": 1, "disagree": 0}, "mean_difference": -0.595, "mean_absolute_difference_as_percent_of_the_mean_size": 21.3, "mean_absolute_difference_in_changes_between_members_as_percent_of_their_mean_size": 34.6}}}]}